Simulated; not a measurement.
{"formula": "NiGeS", "space_group": "Pca2_1", "property": "electric field gradients and quadrupole couplings", "method": {"name": "r²SCAN", "program": "our DFT code", "known_error": "In our tests on 74 crystals, 83 quadrupole couplings of various elements lay typically 10% from the measured ones, and within 25% four times in five, though small ones can be far off."}, "notes": ["The gradients are for atoms at rest. Vzz is the tensor's principal value of largest size. A coupling is the size of eQVzz/h, for the isotope's tabulated quadrupole moment Q (Stone, IAEA, INDC(NDS)-0833, 2021).", "The gradient at Ni is less sure than the known error says. In our repeats of gradients over 0.3 × 10²¹ V/m² that passed our other checks, our DFT code's and VASP's sizes differed by over a quarter at 17 of 48 sites of Ni and 12 of 44 of Ir, against 4% of all others."], "caution": "The crystal's structure or ground state is in some doubt; see the notes after the results.", "values": {"sites": {"Ni": {"Vzz_1e21_V_per_m2": -1.93, "asymmetry": 0.21, "isotope": "61Ni", "quadrupole_coupling_size_MHz": 7.55, "highest_NQR_line_MHz": 3.8}, "Ge": {"Vzz_1e21_V_per_m2": 8.74, "asymmetry": 0.07, "isotope": "73Ge", "quadrupole_coupling_size_MHz": 41.4, "highest_NQR_line_MHz": 6.9}, "S": {"Vzz_1e21_V_per_m2": 2.0, "asymmetry": 0.36, "Vzz_axis": "towards a neighbouring Ge", "isotope": "33S", "quadrupole_coupling_size_MHz": 3.36, "highest_NQR_line_MHz": 1.72}}}, "structure": {"cell": {"a": 5.618, "b": 5.65, "c": 5.594}, "sites": [["Ni", "4a", 0.0058, 0.2372, 0], ["Ge", "4a", 0.1181, 0.628, 0.1143], ["S", "4a", 0.12, 0.1309, 0.3779]], "relaxed_in": "r²SCAN", "starting_structure": "a calculated one, made by putting other elements into a structure from the Materials Project or the Crystallography Open Database and relaxing it with the learned potential PET-OMat"}, "ground_state": {"method": "r²SCAN", "program": "our DFT code", "energy_above_hull_meV_per_atom": 11, "magnetic_order": "none"}, "notes_on_the_results": {"notes": ["By Löwdin's projections, S's p orbital along the axis of Vzz holds 1.42 electrons, and the two across it 1.57 each on average. These counts move charge from anions to cations, so they compare only between sites with like neighbours, and to about 0.03 electron. In our tests an imbalance of under 0.2 electron followed the gradient poorly.", "The remaining notes are on the crystal's structure and ground state.", "The crystal lies 11 meV per atom above another structure of this formula, one from our own calculations in space group Pmn2_1.", "In r²SCAN, a gap as narrow as this crystal's is often half the real one, or less."]}, "run_times": {"this_property": ["Our DFT code, r²SCAN single point with electric field gradients (12 atoms, 240 k-points): 28 s on 4 vCPUs (AMD EPYC).", "Our DFT code, r²SCAN single point (12 atoms, 240 k-points): 32 s on 4 vCPUs (AMD EPYC).", "Together these used 4.0 vCPU-minutes."]}}